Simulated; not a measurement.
{"formula": "Bi12SnO20", "space_group": "I23", "property": "point defect", "of": {"defect": "Al on Sn's site"}, "method": {"name": "r²SCAN supercell at one k-point, searched from several starting structures in PBEsol, relaxed in VASP, given its energies by single points in our DFT code, corrected for its size, and set against HSE06's band edges", "program": "VASP 6.6.1 for the supercells' structures, with our DFT code for their energies, our DFT code for the band edges and the permittivity, and pydefect 0.10.1 for the correction", "known_error": "Twenty-four acceptors' levels were 0.26 eV from measured ones on average, and mostly too deep; formation energies were 0.5 eV off for Schottky and Frenkel pairs, nearly all in halides, and a like calculation of neutral oxygen vacancies was 0.8 eV off. All those tests but the oxygen vacancies' had VASP's energies for the supercells, and not our DFT code's. The cells weren't relaxed again in our DFT code, which would usually change the energies only slightly."}, "notes": ["This Al has no valence electron left to give once the defect's charge is −1, so at +1 the further holes are on the host's atoms, some of which may have formed a new bond. Only the nearest neighbours are listed, so longer bonds may be left out. In such a compound of Bi, HSE06's gap may be too wide as well as too narrow, and the levels' depths err with it. The edges' error also passes into the formation energies of charged states, and of those with a shallow or localised carrier.", "The remaining notes are on the crystal's structure and ground state.", "With spin–orbit coupling a gap in r²SCAN is usually too narrow, so it needn't be nearer the real one than the gap without."], "caution": "Some of these results are doubtful; see the notes after them.", "values": {"host_band_gap_eV": 3.52, "stable_charges": [1, -1], "further_charges_may_be_stable": true, "transition_levels": [{"charges": "+1/-1", "above_valence_band_eV": 0.62, "below_conduction_band_eV": 2.9}], "formation_energy_with_fermi_level_at_valence_band_top_eV": {"+1": 0.39, "-1": 1.63}, "formation_energy_with_fermi_level_in_mid_gap_eV": -0.13, "growth_for_these_energies": {"favours_the_defect": "most", "chemical_potentials_from_elements_at_0_K_eV": {"Al": -6.72, "Sn": -3.58}, "in_equilibrium_with": ["the phases into which the crystal would decompose, in its place", "O₂ gas at 1000 K and 1 bar", "solid Bi₂O₃ from the Materials Project", "solid Bi₂Al₄O₉ from the Materials Project"]}}, "structure": {"cell": {"a": 10.26}, "sites": [["Bi", "24f", 0.0153, 0.1767, 0.3198], ["Sn", "2a", 0, 0, 0], ["O", "8c", 0.1888, 0.1888, 0.1888], ["O", "8c", 0.3894, 0.3894, 0.3894], ["O", "24f", 0.0119, 0.3661, 0.7455]], "relaxed_in": "r²SCAN", "starting_structure": "a calculated one from the Materials Cloud three-dimensional crystals database, as copied in the data set Massive Atomic Diversity"}, "ground_state": {"method": "r²SCAN", "program": "our DFT code", "energy_above_hull_meV_per_atom": 16, "magnetic_order": "none"}, "notes_on_the_results": {"notes": ["Charges from +3 to −1 were calculated, in a supercell of 66 atoms whose images lie 10.3 Å apart. There, at one mean-value k-point, away from Γ, VASP relaxed 16 defect structures with PBEsol, and then, with r²SCAN, the best at each charge that the defect held. A relaxation stops, often at its first step in the second functional, once it is predicted to gain under 4 meV more in the first or 8 meV in the second, and that gain is counted. One that runs out of steps may have up to 50 meV left. The size correction (after Kumagai and Oba) uses a static permittivity of 39.", "Aligned by the mean electrostatic potential, HSE06's valence-band top lies 0.50 eV below r²SCAN's, and its conduction-band bottom 0.20 eV above r²SCAN's, whose gap is 2.82 eV with the supercell's settings. These values leave out spin–orbit coupling, which narrows the ground state's gap by 0.28 eV. Unless it is said below, a deep level stays put while those edges move, so its depth changes by that edge's shift.", "The formation energies and levels are from single points in our DFT code with r²SCAN, at the same k-point, on the structures that VASP relaxed: the perfect cell's and the defect's at charges of +3, +2, +1, 0 and −1, and also as the trapped hole distorts it. The elements' energies are our DFT code's too, as the chemical potentials are. The structures, the spins, the orbitals that decide which states count and the relaxation that follows a capture are VASP's. So are r²SCAN's own gap and band edges above.", "The level (+1/−1) takes more than one electron at once, but there the charge 0 lies 0.02 eV higher with its hole self-trapped (and its self-interaction taken out), so near that a negative U isn't shown.", "At a charge of −1, it has 4 O at 1.80 Å, where Sn had 4 O at 1.97 Å. At a charge of +1, it has 5 O at 1.78 to 1.94 Å, where Sn had 4 O at 1.97 Å, and lies 0.6 Å off the site, and 2 O atoms have moved 0.8 to 1.1 Å towards the defect's site.", "These energies put the crystal 16 meV per atom above its competing phases of other formulas, which is within the functional's error, so it is taken as level with them, which narrows the chemical potentials' range or fixes them.", "The following capture's numbers are only for information, and aren't settled, since one of its two states is never stable. At a charge of 0 the defect can capture an electron from the conduction-band bottom, which frees 2.92 eV. The atoms then move, by 5.2 amu^½ Å in mass-weighted distance, and give 0.69 eV to phonons, so the emission peaks at 2.23 eV. Of that relaxation, 0.28 eV is the correction for the cell's size, mostly for the ions' polarisation beyond it. The motion and its forces are only those within the cell. By the forces that set off that motion, the phonons' mean energy is 54 meV, and so the Huang–Rhys factor is 13. That makes the band 0.45 eV wide at half its height in the cold, and 0.51 eV at 300 K. The two states' parabolas cross 1.8 eV up, which is the classical barrier to capture without light. Any error in HSE06's gap passes into these energies. This capture is at the level (0/−1), 0.60 eV above the valence-band top and 2.92 eV below the conduction-band bottom. That isn't among the levels above, since the state at a charge of 0 misses being stable by 0.02 eV where it comes nearest. In that state the hole traps itself. 33% of its orbital is on one O, with 19% on one Bi and 21% in all on two more O, up to 4.5 Å away. The first O's bond to Al, of 1.80 Å, lengthens by 0.02 Å, and its 3 bonds to Bi, of 2.57 to 2.61 Å, change by between −0.25 and +0.36 Å. The O moves 0.29 Å relative to those neighbours.", "These further numbers aren't settled. A state at a charge of +3 isn't counted, since this method can't put a further, loosely held hole on the same footing as the trapped first one. If it is counted, then by r²SCAN's own states, at +3, +2, +1, 0 and −1, without the trapped one, (+3/−1) lies 0.63 eV above the valence-band top.", "With the Fermi level at the valence-band top, the formation energy is 1.03 eV at a charge of 0. By these runs that charge is never stable.", "O₂ is taken as no richer than at 1000 K and 1 bar, and all else is at 0 K. With the Fermi level less than 1.89 eV below the conduction-band bottom its energy is below zero, so it would form until it had pushed the Fermi level back.", "The remaining notes are on the crystal's structure and ground state.", "The ground state's band edges weren't searched for again with spin–orbit coupling, so its gap with that may be too wide.", "Without spin–orbit coupling, a wide gap in r²SCAN of an oxide of Bi is typically within about 10% of the measured edge of absorption."]}, "run_times": {"this_property": ["Our DFT code, r²SCAN single point (33 atoms, 5×5×5 k-mesh): 16 s on 16 vCPUs (AMD EPYC).", "Our DFT code, r²SCAN single point, 7 runs (66 atoms, 1 k-point): from 29 s (charged cell) to 48 s (spin-polarised) on 4 vCPUs (Intel Xeon), summing to 4.3 min.", "Our DFT code, HSE06 single point with band energies (33 atoms, 3×3×3 k-mesh, bands at 1 k-point): 96 s on 16 vCPUs (AMD EPYC).", "Our DFT code, r²SCAN single point with band energies, 2 runs (33 atoms, 32 k-points): 24 s (bands at 4 k-points) and 75 s (bands at 12 k-points) on 4 vCPUs.", "Our DFT code, r²SCAN DFPT Γ-point phonons, permittivity and Born charges with their ground state (33 atoms, 3×3×3 k-mesh, further k-points of its own for the field's response): 2.4 min on 16 vCPUs (AMD EPYC).", "pydefect, finite-size charge corrections, 24 runs: 2 to 4 s each on 4 vCPUs, summing to 64 s.", "Its runs, timed or not, include those on the perfect crystal, and any on an element, but not those behind its hull of competing phases."]}}